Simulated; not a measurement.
{"formula": "Cs2PtH4", "space_group": "P4_2/mnm", "property": "lattice thermal conductivity", "of": {"temperature_K": 300}, "method": {"name": "the phonons' Boltzmann equation with three-phonon, four-phonon and isotope scattering, and wave-like tunnelling between branches, on forces from r²SCAN", "program": "The DFT code, phono3py 4.13 and FourPhonon 1.3, with our own scripts for the force constants", "known_error": "In our tests near 300 K, some in PBEsol, crystals that were too anharmonic for this method or had imaginary modes came out at 0.3 to 4 times the measured value."}, "notes": ["The crystal is taken as perfectly ordered, and any mixing of its elements on one kind of site, as in a solid solution, would usually lower the conductivity, and greatly if their masses differ widely.", "Wavevectors q are in the reciprocal axes of the conventional cell.", "The values leave out spin–orbit coupling.", "The remaining notes are on the crystal's structure and ground state.", "The gap in r²SCAN is typically 20 to 30% too narrow, by our tests.", "With spin–orbit coupling a gap in r²SCAN is usually too narrow, so it needn't be nearer the real one than the gap without."], "caution": "Some of these results are doubtful; see the notes after them.", "structure": {"cell": {"a": 6.195, "c": 8.779}, "sites": [["Cs", "4d", 0, 0.5, 0.25], ["Pt", "2a", 0, 0, 0], ["H", "4e", 0, 0, 0.1878], ["H", "4f", 0.1883, 0.1883, 0]], "relaxed_in": "r²SCAN", "starting_structure": "a calculated one from the Materials Project"}, "values": {"conductivity_W_per_m_K": null}, "ground_state": {"method": "r²SCAN", "program": "dft", "energy_above_hull_meV_per_atom": 0, "magnetic_order": "none"}, "notes_on_the_results": {"notes": ["The conductivity isn't settled, since the calculation gives its phonons a mean width of 17.2% of their frequencies, counting none as over 100%, which is too wide for the method, whose limit is 8%. That width may be the method's error, since the crystal has stiff bonds, with phonons up to 2066 cm⁻¹, and where such bonds swing, as in a molecular ion, this method can overstate four-phonon scattering. Without four-phonon scattering, whose calculated rates are unsure once they are so high, the mean width would be 3.8%. The fitted force constants give no imaginary phonon.", "The solution itself came to 1.55 W/(m K), as a mean over directions. That and the figures below may be far off, and count as no values. In our tests, crystals that were too anharmonic mostly came out at 0.4 to 0.9 times their measured conductivities, but CuI at 4 times. The force constants were fitted to the forces in 72 randomly displaced supercells, with Born charges found by perturbation theory with r²SCAN.", "By direction, the solution came to 1.49 W/(m K) in the plane of a and b, and 1.67 along c.", "The heat capacity is 1.04 MJ/(m³ K). In displacements as large as classical thermal motion's, the cubic forces are 23% of the harmonic ones. The strongest bonds set that figure, which says little of a loosely held atom. Over all the modes, most of which carry little heat, the phonons' widths are on average 17.2% of their frequencies, and would be 3.8% without four-phonon scattering. Four-phonon collisions make 20% of the scattering of those that carry the heat.", "Half of the heat is carried by phonons below 26 cm⁻¹, and nine tenths below 55, in a spectrum that reaches 2066 and whose widest gap runs from 858 to 1636. Half is carried by free paths of over 12 nm, in modes that hold 2.9% of the heat capacity. Half is carried by phonons that are faster than 1.0 km/s, and half by those that live longer than 11 ps. These medians follow whichever modes still carry the heat, so more scattering can raise them.", "By frequency, in steps of 10 cm⁻¹ from zero, the shares of the heat are 13, 24, 23, 17, 7, 9 and 3%, with 4% above 70. By branch, counted from the lowest at each wavevector, the first 6 carry 23, 23, 22, 5, 5 and 1%, and the other 36 together 21%.", "These are the 8 modes with the largest shares of the heat on this mesh of 567 wavevectors, each with its number of equivalent wavevectors, its frequency, speed and lifetime, and their joint share: branch 2 at q = (1/9, 0, 0), ×4, 7 cm⁻¹, 1.1 km/s, 260 ps, 5.8%; branch 1 at q = (1/9, 0, 1/7), ×8, 8 cm⁻¹, 1.0 km/s, 88 ps, 2.8%; branch 3 at q = (1/9, 1/9, 1/7), ×8, 21 cm⁻¹, 2.0 km/s, 20 ps, 2.2%; branch 3 at q = (0, 0, 1/7), ×2, 11 cm⁻¹, 2.0 km/s, 66 ps, 2.0%; branch 3 at q = (2/9, 1/9, 1/7), ×16, 31 cm⁻¹, 2.0 km/s, 11 ps, 2.0%; branch 3 at q = (1/9, 1/9, 0), ×4, 19 cm⁻¹, 2.2 km/s, 26 ps, 1.9%; branch 3 at q = (1/9, 0, 0), ×4, 13 cm⁻¹, 2.2 km/s, 20 ps, 1.8%; branch 3 at q = (1/9, 0, 1/7), ×8, 17 cm⁻¹, 2.1 km/s, 14 ps, 1.8%. The modes nearest Γ also stand for the longer waves that the mesh misses, so their shares, and those of the lowest frequencies, depend on the mesh. The four-phonon rates are sampled at random, so the lifetime and share of a mode that is scattered mostly that way can be far off.", "It would be 23% higher without four-phonon scattering, the same with one isotope of each element, and 2% lower by relaxation times, which treat every collision as resisting the flow. Tunnelling between modes gives 39% of it, or 0.61 W/(m K), which is left out of the shares of the heat above. Our own correction for the longest sound waves, which phono3py's mesh samples poorly, gives 6% of the conductivity. In grains of 100 nm, whose walls scatter every phonon, it is 1.35 W/(m K), or 87% as much. That includes 0.61 W/(m K) of tunnelling, which was calculated again with the walls' scattering added to the modes' widths. Of the heat in those grains, tunnelling aside, half is carried below 29 cm⁻¹ and nine tenths below 59, and the lowest three branches carry 61%. With tunnelling, the conductivity within such a grain is 1.27 W/(m K) along a, 1.27 along b and 1.51 along c. Tunnelling isn't calculated again for the mean values without four-phonon scattering and with one isotope of each element, but is held at 0.61 W/(m K).", "By the fitted force constants, the lowest optical mode at Γ is 34 cm⁻¹, moving the atoms mostly perpendicular to c, with 99% of its kinetic energy on Cs; and the lowest mode of the waves that double the cell, at Z, is 16 cm⁻¹, moving the atoms mostly perpendicular to c, with 64% of its kinetic energy on Cs and 35% on Pt. Under 40 cm⁻¹ the fit can be off by tens of cm⁻¹, and can hide a weak instability. A mode can be low because its atoms are heavy, so these shares needn't show which atom is held most loosely.", "At 300 K its phonons are strongly damped. Heat then also shifts their frequencies, which is left out, and can change the value by a third or more. The widths and the four-phonon share may be too high, and the conductivity too low, since the crystal has stiff bonds, with phonons up to 2066 cm⁻¹, and where such bonds swing, as in a molecular ion, this method can overstate four-phonon scattering. Hydrogen's zero-point motion is large, and its effect on the force constants is left out. In our test, r²SCAN gave LiH 1.5 times its measured conductivity, and NaH 3 times a pressed pellet's.", "A separate calculation of its harmonic spectrum, by frozen waves, found no imaginary mode at its own wavevectors."]}, "run_times": {"this_property": ["Drawing of randomly displaced supercells: 1 s on 4 vCPUs (Intel Xeon).", "r²SCAN single point, 74 runs: from 6 s (42 atoms, 2×2×2 k-mesh) to 24 s (70 atoms, 12 k-points) on 16 vCPUs (AMD EPYC), summing to 13 min.", "r²SCAN single point, 2 runs (42 atoms, 6 k-points): 21 to 22 s each on 4 vCPUs (AMD EPYC).", "r²SCAN DFPT permittivity and Born charges with their ground state (14 atoms, 36 k-points, further k-points of its own for the field's response): 16 s on 16 vCPUs (AMD EPYC).", "phono3py and FourPhonon, phonon Boltzmann transport with three-phonon scattering and randomly sampled four-phonon processes, after a fit of force constants to given forces (14 atoms, 567 three-phonon q-points): 2.5 min on 16 vCPUs (Intel Xeon).", "Together these used 4.4 vCPU-hours."]}}